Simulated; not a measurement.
{"formula": "CaTe", "space_group": "Fm-3m", "property": "the elastic constants, and the bulk, shear and Young's moduli", "method": {"name": "small strains, starting from the crystal as relaxed in SCAN", "program": "VASP 6.6.1", "run_in": "SCAN", "as_run": ["VASP strained the relaxed crystal, in SCAN."], "in_general": "The cell is strained slightly along each independent direction, its atoms are relaxed, and the elastic constants are read from the stresses, in the ground state's own method and magnetic order. The moduli are Hill's means for a dense polycrystal at 0 K. They say how a perfect crystal gives at first, and nothing of when it yields or breaks. Our DFT code, VASP or ABINIT gives the forces and stresses, and our own scripts fit the constants to them. Outside our DFT code they also relax the atoms, and they correct VASP's stress for its cutoff."}, "notes": ["VASP strained the relaxed crystal, in SCAN."], "values": {"bulk_modulus_in_GPa": 40, "shear_modulus_in_GPa": 26, "Young's_modulus_in_GPa": 65}, "structure": {"cell": {"a": 6.377}, "sites": [["Ca", "4a", 0, 0, 0], ["Te", "4b", 0.5, 0.5, 0.5]], "relaxed_in": "SCAN", "starting_structure": "a measured one from the Crystallography Open Database"}, "notes_on_the_results": {"notes": ["Elastic constants in GPa (atoms relaxed under strains of about 1%): C₁₁ = 90.2, C₁₂ = 14.9, C₄₄ = 20.8.", "A polycrystal, by Hill's mean: bulk modulus 40.0 GPa, shear modulus 26.4 GPa, Young's modulus 65.0 GPa, Poisson's ratio 0.23."]}, "run_times": {"this_calculation": ["The learned potential PET-OMat, finite-difference Hessian to precondition DFT's relaxation, 2 runs (2 atoms): 1 s each on 4 vCPUs (Intel Xeon).", "VASP, SCAN relaxation in a fixed cell for the elastic constants, 2 runs (2 atoms, 7×7×7 k-mesh, 1 step): 38 s each on 4 vCPUs (Intel Xeon).", "Together these used 5.2 vCPU-minutes."]}}